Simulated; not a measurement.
{"title": "Selective deposition: Ru(EtCp)₂ [bis(ethylcyclopentadienyl)ruthenium] on a layer of the inhibitor aniline on bare Co(0001)", "layer": {"each_molecule_binds_by": "aniline → C₆H₆N* + ½ H₂", "molecules_in_the_full_cell": 3, "molecules_per_nm2": 2.0, "note": "The layer is taken as given here, whether or not it would form and last at a process's temperature."}, "notation": "A star marks what is bound to the surface, and an inhibitor's group is written as its formula in square brackets.", "series": [{"series": "Selective deposition: Ru(EtCp)₂ [bis(ethylcyclopentadienyl)ruthenium] on a layer of aniline on each surface", "what_changes": "the surface"}, {"series": "Selective deposition: each precursor on a layer of aniline on bare Co(0001)", "what_changes": "the precursor"}, {"series": "Selective deposition: Ru(EtCp)₂ [bis(ethylcyclopentadienyl)ruthenium] on a layer of each inhibitor on bare Co(0001)", "what_changes": "the inhibitor"}], "method": {"slab": "The slab was cut from the bulk crystal, with 4 atomic layers. The lowest 2 are held at the bulk's places. Its pattern was then repeated in a wider cell. Learned potentials proposed the layer's packing. For this record DFT relaxed all but the 56 held atoms of the slab's 151 (Co₁₁₂C₁₈H₁₈N₃), in a periodic cell of 13.03 by 13.03 Å at 120° (1.47 nm²) that is 27.5 Å high. Those atoms and that height are the full layer's.", "dft": "Plane-wave PAW DFT, with a cutoff of 510 eV (around which the plane waves fade out), a 2×2 mesh of k-points shifted from Γ by 0.5 and 0.5 of a step, Gaussian smearing of 0.2 eV and a dipole correction. Each gas is one molecule in a box, at the same cutoff. Structures were converged on r²SCAN+rVV10's own forces, to 0.05 eV/Å, or at worst 0.1, unless a doubt says otherwise, by our optimiser, in which a learned potential only chooses the next point. Each energy is then a single point with a search for lower electronic states, magnetic ones included. That search keeps the slab's magnetic order. The values in optB88-vdW and rev-vdW-DF2 are such single points on r²SCAN+rVV10's structures, and not those methods' own minima or saddles.", "search": "The structures were proposed by the potential PET-OMat (PET-OMat-S 1.0, learned from PBE with spin), with D3(BJ) added. For binding, the whole precursor was dropped on the layer from up to 32 starts, and the lowest were briefly annealed with the layer. A reaction's own start counts as bound too, unless the potential's way in to it has a hump that would hinder it. A lower start behind such a hump is noted, or listed as a reaction if it binds by over 1.8 eV. Each search's energies count from the lowest, in DFT, of a few forms of the layer alone, among them any lower one that it had itself made. These reactions were searched, unless a note says otherwise: the sort that is fastest on the clean face and up to two others, at the roomiest places that the layer leaves, and the likeliest of a few sorts of attack on the inhibitor. For each, the precursor was lowered into the layer from up to 32 starts, held with its bonds half made, and annealed. The lowest structures were climbed to saddles, or scanned along those bonds. Where the top was low, the precursor was also drawn back out by stages, to look for a higher point on its way in. DFT then converged the best path's top and its products, but didn't follow the path between them. A saddle has a negative curvature in DFT along the reacting bonds, and may have soft unstable motions besides. Where none was reached, the top is a structure that springs held, without the springs' energy, which can lie above or below the true saddle. Where the way in has a top too, the values are for the one whose free energy at 500 K is estimated to be higher, and each rate takes whichever is higher by its own method and temperature. A second learned potential also annealed some of the best structures, and its structure is used where DFT found that clearly lower. A lower pose or path, or another reaction altogether, may exist.", "warnings": "The optimiser's points go through the program's interface for dynamics, which can warn of a trajectory's energy whenever the search jumps to an unrelated structure. A real change of electronic state at a given structure shows against its single point, and is then listed as a doubt.", "states": "All of these are r²SCAN+rVV10's, unless a key names another method. An atom's number is its place in the cell, and a bonded neighbour is any atom within about 1.3 times the sum of the covalent radii, which at a saddle can be a mere contact. Energies count from the surface before the step, with any arriving gas far away. Atoms' moments are Hirshfeld's. The dipole is the whole cell's, and is positive where its positive end is on top. The room above a site is the mean distance to the inhibitors' nearest heavy atom from points 1.5, 3 and 4.5 Å above it, each counted up to 6 Å. Positions are those of the precursor and the atoms that hold it, with the vacuum along +z.", "rates": "Rates are by transition-state theory, from each named method's energies on r²SCAN+rVV10's structures, with a value for each temperature. The spread is the range of the methods' logarithms. rev-vdW-DF2 and optB88-vdW are close kin, so their agreement shows little. Gases are ideal, with their translation, rigid rotation, symmetry number and spin. Estimated vibrations come from a rule of ours, which turns a gas's rigid motions into soft vibrations and is fitted to calculated ones, so their prefactors are only typical ones. On 919 calculated states, most of them outside that fit, it misses the free energy's thermal part by 12% on average (about 13-fold in a rate at 280 °C), and by far more with bulky ligands, so it's shifted to match a like calculated state where there is one. For a bulky precursor that is bonded or reacting on an insulator's layer, that shift instead comes from fits of ours to how tightly its structure is held, made on about 4,000 calculated states. With each face left out in turn, they miss those states' thermal part by 5% on average (about threefold in a rate at 250 °C). They're less sure in the most crowded states, and at a top that is no saddle. On a conductor's layer the same fits are used, and are less sure, since they were made on insulators. They're corrected there by half of their mean miss on the clean face, for that precursor or else for others. Every site is taken to cover 0.2 nm², to match the calculated one, to ignore its neighbours and to trap each molecule that strikes it while it's empty. Desorption follows from that by detailed balance. “At once” marks a constant over kT/h, about 10¹³ s⁻¹, where this theory fails and no spread is given. A reaction's rate is how fast an unreacted site is converted for good, if that were its only reaction. A product can fall back until its by-product leaves, or until a further step uses it up, which is assumed to take a second. Only the time that a site spends unreacted is counted, so a rate can exceed that step's. An H atom that splits off an arriving molecule on a metal is assumed not to return. The rate includes the wait for a molecule, so it can't exceed the collisions, and methods that all reach that limit may still differ on the barrier. Tunnelling, other conformers and a weakly bound molecule's free gliding are left out, so the spread isn't the whole error. These are single steps on an ideal face, and not rates of growth."}, "known_errors": ["This method's transition states missed our check against measurements: r²SCAN+rVV10 put 18 of 19, mostly of small molecules on silicon and metals, lower against the gas than experiments do, and was off by 0.38 eV on average (76% of their mean size, or 3.7 decades in a rate at 250 °C), and rev-vdW-DF2 by 0.30 eV (59%). A second check judged r²SCAN+rVV10's mean errors by pass marks that we fixed beforehand. Its measurements are mostly of small molecules, and its desorptions mostly of weakly bound ones, near 200 K. The 55 free-energy barriers to desorption from metals were 22% off, mostly too high, which passes, but is no better than guessing one value for all (rev-vdW-DF2 was 30% off, mostly too low, and misses). Without Au and Ag r²SCAN+rVV10's error is 32%, which would miss. The 31 on bare oxides and graphite were 18% off, which passes (rev-vdW-DF2 was 29% off, and misses). The 20 prefactors of desorption were 1.5 decades off, mostly too high, which only just passes, but is no better than guessing one value for all. The 16 free-energy barriers to a first reaction on metals were 26% off, mostly too low, which misses (rev-vdW-DF2 was 26% off, mostly too low, and misses). The 14 free-energy barriers to a layer's decomposition on metals were 51% off, mostly too high, which misses, and is no better than guessing one value for all (rev-vdW-DF2 was 50% off, and misses). The worst was four times too high, in a perfect layer that left its fragments no free site, and 3 more layers gave no value. The 10 chances that a precursor reacts at a collision were 4.2 decades off, too high in 8, which misses, and is no better than guessing one value for all (rev-vdW-DF2 was 4.0 decades off, too high in 8, and misses). About half of those references are our estimates from the dose that saturates a face, whereas the calculation is for its best site. The 12 chances that H₂ or CH₄ reacts at a collision with a metal were 1.6 decades off, too high in 12, which passes (rev-vdW-DF2 was 1.0 decades off, too high in 10, and passes). The 43 full layers' densities were 27% off, which misses. On metals the outcome was right for 42 of 43 molecules that react on heating, and 18 of 27 that leave whole, which misses. Another 5 of its slowest cases hadn't ended. No rate was checked for a precursor of Mo, Ru or Hf, on a native oxide, or for any precursor on a layer.", "The layer is one packing in a small periodic cell, on an ideal slab, and a missing molecule repeats in every cell. A real layer has a range of gaps, and boundaries and dirt, and can spread aside to make room. A co-reactant can also change it, as by hydrolysing a silane's remaining ligands. So these numbers don't say whether a real film grows. No barrier in a layer has been checked against a measurement.", "Forty cases on layers were searched again, from another seed and with twice the effort. In r²SCAN+rVV10, 76 bound states moved by 0.06 eV on average (5% of the binding), and three were lower by 0.2 to 0.9 eV. 126 reactions' tops moved by 0.15 eV (13% of their mean distance from the gas's level): 12 were lower by 0.2 to 1.3 eV, and 14 higher by 0.2 to 1.0. So the fastest rate at 250 °C moved over a hundredfold on 17 of 75 faces. Both searches share their potentials and their rules for sites, and can miss the same path.", "Outside the rates, energies are electronic ones, extrapolated to no smearing, with no zero-point, thermal or entropy terms and no spin–orbit coupling. They hold for this slab and coverage, and the slab's size wasn't varied for this case.", "These are calculated steps on ideal slabs, and no forecast of whether or where a film grows, even where the methods agree. A rule that we built on such steps called 22 of 50 published cases of selective deposition rightly (44%), where always saying “no selectivity” gets 25."], "on_the_full_layer": {"the_layer_alone": {"room_above_the_roomiest_site_Å": 2.9, "moments_muB": {"cell": 199.38}, "work_function_eV": 3.26, "cell's_moment_by_method_muB": {"r²SCAN+rVV10": 199.4, "rev-vdW-DF2": 182.4, "optB88-vdW": 181.5}, "dipole_e_Å": 1.54}, "binding": {"doubts": ["Some of these results are doubtful; see the notes after them."], "value": {"quantity": "adsorption energy of the whole precursor, which is negative where it binds", "eV": {"r²SCAN+rVV10": -0.87, "optB88-vdW": -1.29, "rev-vdW-DF2": -1.0}, "agreement": "The slab's 3 methods with dispersion agree on the sign, and span 0.42 eV, or 48% of r²SCAN+rVV10's value."}, "held_by": "no bond or hydrogen bond, going by distances", "shortest_distances_Å": {"its H to an inhibitor's H": 2.0}, "height_of_its_Ru_above_the_undisturbed_layer's_highest_heavy_atom_Å": 2.9, "bader_charge_of_the_bound_molecule_e": -0.02, "notes_on_the_results": {"doubts": ["The search moved inhibitors by up to 2.2 Å across the face, and the energies include that. No barrier to those moves was calculated, so the layer may block more than this shows."]}}, "reactions": [{"sort": "scission of its Ru–EtCp bond", "equation": "Ru(EtCp)₂ → Ru(EtCp)* + EtCp*"}, {"sort": "scission of one of its C–H bonds", "equation": "Ru(EtCp)₂ → C₁₄H₁₇Ru* + H*, by C–H scission"}, {"sort": "an attack at the inhibitor's own N–H", "equation": "[C₆H₅N]H* + Ru(EtCp)₂ → [C₆H₅N]Ru(EtCp)* + EtCpH"}], "rates": {"celsius": [150, 250, 350], "gas_pressure_Pa": 10, "log10_collisions_with_a_site_per_second": [4.2, 4.1, 4.1], "the_whole_molecule": {"vibrations": "estimated", "entropy_of_adsorption_J_per_mol_K_at_250_C_and_1_bar": -198, "desorption": {"log10_prefactor_per_second_at_250_C": 18.2, "arrhenius_activation_energy_eV_at_250_C": {"r²SCAN+rVV10": 0.76, "rev-vdW-DF2": 0.89, "optB88-vdW": 1.18}, "log10_rate_constant_per_second": {"r²SCAN+rVV10": [9.2, 10.9, 12.1], "rev-vdW-DF2": [7.6, 9.7, 11.1], "optB88-vdW": [4.2, 6.9, 8.7], "spread": [5.0, 4.0, 3.4]}}, "log10_share_of_sites_taken_if_it_did_not_react": {"r²SCAN+rVV10": [-5.0, -6.8, -8.0], "rev-vdW-DF2": [-3.5, -5.6, -7.0], "optB88-vdW": [-0.3, -2.8, -4.6], "spread": [4.7, 4.0, 3.4]}}, "reactions": [{"equation": "Ru(EtCp)₂ → Ru(EtCp)* + EtCp*"}, {"equation": "Ru(EtCp)₂ → C₁₄H₁₇Ru* + H*, by C–H scission"}, {"equation": "[C₆H₅N]H* + Ru(EtCp)₂ → [C₆H₅N]Ru(EtCp)* + EtCpH, where the inhibitor's group is in square brackets", "vibrations": "estimated", "over_its_transition_state_from_the_bound_molecule": {"log10_prefactor_per_second_at_250_C": 13.4, "log10_rate_constant_per_second": {"r²SCAN+rVV10": [-16.4, -10.7, -6.8], "rev-vdW-DF2": [-15.2, -9.7, -6.0], "optB88-vdW": [-15.2, -9.7, -6.0], "spread": [1.2, 1.0, 0.8]}}, "log10_rate_per_site_per_second_if_it_were_the_only_reaction": {"r²SCAN+rVV10": [-21.5, -17.5, -14.8], "rev-vdW-DF2": [-18.7, -15.3, -13.0], "optB88-vdW": [-15.5, -12.5, -10.6], "spread": [6.0, 5.0, 4.2]}}]}}, "on_the_layer_with_one_molecule_missing": {"the_layer_alone": {"room_above_the_roomiest_site_Å": 5.1, "moments_muB": {"cell": 199.51}, "work_function_eV": 3.67, "cell's_moment_by_method_muB": {"r²SCAN+rVV10": 199.5, "rev-vdW-DF2": 183.4, "optB88-vdW": 182.5}, "dipole_e_Å": 1.21}, "binding": {"value": {"quantity": "adsorption energy of the whole precursor, which is negative where it binds", "eV": {"r²SCAN+rVV10": -1.24, "optB88-vdW": -1.19, "rev-vdW-DF2": -0.87}, "agreement": "The slab's 3 methods with dispersion agree on the sign, and span 0.37 eV, or 30% of r²SCAN+rVV10's value."}, "held_by": "no bond or hydrogen bond, going by distances", "shortest_distances_Å": {"its H to the face's Co": 2.41}, "height_of_its_Ru_above_the_undisturbed_layer's_highest_heavy_atom_Å": 2.3, "bader_charge_of_the_bound_molecule_e": -0.11}, "reactions": [{"sort": "scission of its Ru–EtCp bond", "equation": "Ru(EtCp)₂ → Ru(EtCp)* + EtCp*"}, {"sort": "scission of one of its C–H bonds", "equation": "Ru(EtCp)₂ → C₁₄H₁₇Ru* + H*, by C–H scission"}, {"sort": "an attack at the inhibitor's own N–H", "equation": "[C₆H₅N]H* + Ru(EtCp)₂ → [C₆H₅N]Ru(EtCp)* + EtCpH"}], "rates": {"celsius": [150, 250, 350], "gas_pressure_Pa": 10, "log10_collisions_with_a_site_per_second": [4.2, 4.1, 4.1], "the_whole_molecule": {"vibrations": "estimated", "entropy_of_adsorption_J_per_mol_K_at_250_C_and_1_bar": -198, "desorption": {"log10_prefactor_per_second_at_250_C": 18.2, "arrhenius_activation_energy_eV_at_250_C": {"r²SCAN+rVV10": 1.13, "rev-vdW-DF2": 0.76, "optB88-vdW": 1.07}, "log10_rate_constant_per_second": {"r²SCAN+rVV10": [4.8, 7.4, 9.1], "rev-vdW-DF2": [9.2, 11.0, 12.1], "optB88-vdW": [5.4, 7.9, 9.5], "spread": [4.4, 3.6, 3.0]}}, "log10_share_of_sites_taken_if_it_did_not_react": {"r²SCAN+rVV10": [-0.7, -3.2, -5.0], "rev-vdW-DF2": [-5.0, -6.8, -8.0], "optB88-vdW": [-1.3, -3.8, -5.4], "spread": [4.3, 3.6, 3.0]}}, "reactions": [{"equation": "Ru(EtCp)₂ → Ru(EtCp)* + EtCp*"}, {"equation": "Ru(EtCp)₂ → C₁₄H₁₇Ru* + H*, by C–H scission"}, {"equation": "[C₆H₅N]H* + Ru(EtCp)₂ → [C₆H₅N]Ru(EtCp)* + EtCpH, where the inhibitor's group is in square brackets", "vibrations": "estimated", "over_its_transition_state_from_the_bound_molecule": {"log10_prefactor_per_second_at_250_C": 13.1, "log10_rate_constant_per_second": {"r²SCAN+rVV10": [-15.4, -10.0, -6.3], "rev-vdW-DF2": [-12.0, -7.3, -4.0], "optB88-vdW": [-11.8, -7.1, -3.8], "spread": [3.6, 2.9, 2.5]}}, "log10_rate_per_site_per_second_if_it_were_the_only_reaction": {"r²SCAN+rVV10": [-16.1, -13.2, -11.3], "rev-vdW-DF2": [-17.1, -14.1, -12.0], "optB88-vdW": [-13.1, -10.8, -9.3], "spread": [4.0, 3.3, 2.7]}}]}}, "run_times": ["annealing of the layer with the learned potential PET-OMat and D3(BJ), 2 runs (138 to 151 atoms): 375 to 579 s each on 16 vCPUs (AMD EPYC).", "search for the precursor's poses on the layer with the learned potential PET-OMat and D3(BJ), 2 runs (171 to 184 atoms): 379 to 678 s each on 16 vCPUs (AMD EPYC, Intel Xeon).", "search for the precursor's reaction in the layer with the learned potential PET-OMat and D3(BJ), 6 runs (171 to 184 atoms): 1,506 to 3,174 s each on 16 vCPUs (AMD EPYC, Intel Xeon).", "r²SCAN+rVV10 relaxation of a molecule in the DFT code, with the learned potential PET-MAD choosing the steps (33 atoms): 253 s on 16 vCPUs (AMD EPYC).", "r²SCAN+rVV10 single point of a molecule in the DFT code, with a search for lower electronic states (33 atoms): 33 s on 16 vCPUs (AMD EPYC).", "r²SCAN+rVV10 relaxation, with the learned potential PET-OMat choosing the steps, 27 runs (138 to 184 atoms): 507 to 3,302 s each on 32 vCPUs (AMD EPYC, Intel Xeon).", "anneals by molecular dynamics, and relaxations with a learned potential, and not DFT, 12 runs (171 to 184 atoms): 80 to 276 s each on one shared H100.", "r²SCAN+rVV10 single point, with a search for lower electronic states, 19 runs (138 to 184 atoms): 424 to 2,246 s each on 32 vCPUs (AMD EPYC, Intel Xeon).", "r²SCAN+rVV10 held relaxation, with the learned potential PET-OMat choosing the steps, 3 runs (171 to 184 atoms): 1,283 to 4,982 s each on 32 vCPUs (Intel Xeon).", "r²SCAN+rVV10 search for a saddle in the DFT code, with the learned potential PET-OMat choosing the steps, 10 runs (171 to 184 atoms): 861 to 6,124 s each on 32 vCPUs (AMD EPYC, Intel Xeon).", "r²SCAN+rVV10 relaxation of a molecule in the DFT code, with the learned potential PET-MAD choosing the steps (17 atoms): 179 s on 8 vCPUs (Intel Xeon).", "r²SCAN+rVV10 single point of a molecule in the DFT code, with a search for lower electronic states (17 atoms): 286 s on 8 vCPUs (Intel Xeon).", "rev-vdW-DF2 single point, with a search for lower electronic states, 19 runs (138 to 184 atoms): 219 to 1,154 s each on 32 vCPUs (AMD EPYC, Intel Xeon).", "optB88-vdW single point, with a search for lower electronic states, 19 runs (138 to 184 atoms): 227 to 1,017 s each on 32 vCPUs (AMD EPYC, Intel Xeon).", "rev-vdW-DF2 single point of a molecule in the DFT code, with a search for lower electronic states (33 atoms): 31 s on 16 vCPUs (Intel Xeon).", "optB88-vdW single point of a molecule in the DFT code, with a search for lower electronic states (33 atoms): 23 s on 16 vCPUs (AMD EPYC).", "rev-vdW-DF2 single point of a molecule in the DFT code, with a search for lower electronic states (17 atoms): 34 s on 8 vCPUs (Intel Xeon).", "optB88-vdW single point of a molecule in the DFT code, with a search for lower electronic states (17 atoms): 35 s on 8 vCPUs (Intel Xeon)."]}